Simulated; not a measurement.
{"formula": "P2S7", "space_group": "P2_1/c", "property": "point defect", "of": {"defect": "Se on S's site", "site": ["S", "4e", 0.0325, 0.6461, 0.8224]}, "method": {"name": "DD-RSH-CAM supercell at one k-point, with the atoms held where r²SCAN+rVV10 left them after a search in PBEsol, and corrected for its size", "program": "VASP 6.6.1, with our DFT code for the band gap and the permittivities, and pydefect 0.10.1 for the correction"}, "notes": ["An electron that might trap itself beside it wasn't sought. Only the nearest neighbours are listed, so longer bonds may be left out.", "The remaining notes are on the crystal's structure and ground state.", "The gap in r²SCAN+rVV10 is typically 20 to 30% too narrow, by our tests."], "caution": "Some of these results are doubtful; see the notes after them.", "values": {"host_band_gap_eV": 3.7, "stable_charges": null, "transition_levels": [{"charges": "0/-2", "above_valence_band_eV": null, "below_conduction_band_eV": null}]}, "structure": {"cell": {"a": 6.506, "b": 10.755, "c": 12.64, "beta": 93.64}, "sites": [["P", "4e", 0.02, 0.1824, 0.1005], ["P", "4e", 0.3432, 0.7059, 0.8197], ["S", "4e", 0.0325, 0.6461, 0.8224], ["S", "4e", 0.0766, 0.2204, 0.9414], ["S", "4e", 0.1533, 0.6571, 0.1058], ["S", "4e", 0.2336, 0.0708, 0.1548], ["S", "4e", 0.2875, 0.6205, 0.3942], ["S", "4e", 0.404, 0.7404, 0.6605], ["S", "4e", 0.4476, 0.0969, 0.6187]], "relaxed_in": "r²SCAN+rVV10", "starting_structure": "a calculated one from the Materials Project"}, "ground_state": {"method": "r²SCAN+rVV10", "program": "our DFT code", "energy_above_hull_meV_per_atom": 0, "magnetic_order": "none"}, "notes_on_the_results": {"notes": ["Charges from +2 to −2 were calculated, in a supercell of 72 atoms whose images lie 12.6 Å apart. There, at one mean-value k-point, away from Γ, VASP relaxed 18 defect structures with PBEsol, and then, with r²SCAN+rVV10, the best at each charge that the defect held. A relaxation stops, often at its first step in the second functional, once it is predicted to gain under 4 meV more in the first or 8 meV in the second, and that gain is counted. One that runs out of steps may have up to 50 meV left. The size correction (after Kumagai and Oba) uses a static permittivity of 4.6 to 6.9 by axis. Of three sites it is on the one that is lowest at a charge of 0, by 0.05 and 0.12 eV in PBEsol. Its other charges were started only there, and on another site its levels may differ. Of the seven sites that S has, only three were calculated.", "VASP then ran DD-RSH-CAM on three of the defect's structures and on the perfect cell, with the atoms held. Those are the states that were stable in r²SCAN or might become so, and the hybrid hasn't tested any other charge. The valence-band top is the perfect cell's highest level, moved by r²SCAN's step from its k-point to the true top, and the gap of 3.7 eV is DD-RSH-CAM's by our DFT code. DD-RSH-CAM's share of exact exchange falls from 100% at short range to 20% at long range, which is the inverse of the crystal's electronic permittivity, and is half way between at 0.4 Å.", "The study in r²SCAN has these doubts. At a charge of −1, but for the move of the conduction-band bottom to HSE06's, electrons are bound hardly more deeply than in the perfect crystal, if at all, and may lie on the host. So that charge isn't counted. Whether a charge more negative than 0 is stable isn't known, since that turns on an energy that this method can't give. The hybrid ran only on its structures, so a level beside a charge of −1 isn't settled here either.", "As the Fermi level rises through the gap, the defect's charge seems to go from 0 to −2. (0/−2) isn't settled, and came out 3.55 eV above the valence-band top and 0.15 eV below the conduction-band bottom. It takes more than one electron at once, but there the charge −1 lies 0.09 eV higher, so near that a negative U isn't shown. No positive state was found to be stable in the gap.", "Counting from the valence-band top, the study from r²SCAN+rVV10's energies, in HSE06's gap of 3.0 eV, has (0/−1) at 2.94 eV. That puts (0/−1) 0.02 eV below HSE06's conduction-band bottom. Not all of that study's levels are settled.", "At a charge of 0, it has 2 P at 2.27 to 2.30 Å, where S had 2 P at 2.12 Å. At a charge of −2, it has 2 P at 2.31 to 2.34 Å, where S had 2 P at 2.12 Å, and lies 0.5 Å off the site, and 2 S atoms have moved 0.8 Å off their sites.", "At a charge of 0, DD-RSH-CAM leaves a force of 0.8 eV/Å, net of any in the perfect cell, on an atom, so that state might gain up to some tenths of an eV by relaxing.", "That near the conduction-band bottom, and at so high a charge, (0/−2) may not lie in the gap at all, given the error of the correction for the cell's size."], "on_the_method": {"known_error": "This sort of defect wasn't checked systematically, but donors' levels deeper than 0.1 eV were 0.4 eV from measured ones on average, and anion vacancies' 0.2 eV."}}, "run_times": {"this_property": ["Our DFT code, r²SCAN DFPT permittivity and Born charges with their ground state (36 atoms, 24 k-points, further k-points of its own for the field's response): 60 s on 16 vCPUs (AMD EPYC).", "Our DFT code, RPA@r²SCAN dielectric matrix at one q-point with its ground state (36 atoms, 2 k-points, 3,682 empty bands, 100 eV screening cutoff): 8.2 min on 16 vCPUs (AMD EPYC).", "Our DFT code, DD-RSH-CAM single point (36 atoms, 8 k-points): 2.5 min on 32 vCPUs (AMD EPYC).", "Our DFT code, DD-RSH-CAM's screened stand-in single point with band energies (36 atoms, 8 k-points, bands at 2 k-points): 4.7 min on 32 vCPUs (AMD EPYC).", "Our DFT code, r²SCAN single point (36 atoms, 12 k-points): 14 s on 4 vCPUs (AMD EPYC).", "Our DFT code, r²SCAN single point (36 atoms, 54 k-points): 11 s on 16 vCPUs (AMD EPYC).", "Our DFT code, r²SCAN single point with band energies, 3 runs (36 atoms, 12 k-points): from 10 s (bands at 9 k-points) to 25 s (bands at 61 k-points) on 16 vCPUs (AMD EPYC), summing to 51 s.", "Our DFT code, HSE06 single point with band energies (36 atoms, 8 k-points, bands at 2 k-points): 2.9 min on 32 vCPUs (AMD EPYC).", "Our DFT code, r²SCAN single point with band energies (36 atoms, 24 k-points, bands at 4 k-points): 12 s on 16 vCPUs (AMD EPYC).", "Our DFT code, r²SCAN DFPT Γ-point phonons, permittivity and Born charges with their ground state (36 atoms, 24 k-points, further k-points of its own for the field's response): 3.0 min on 16 vCPUs (AMD EPYC).", "pydefect, finite-size charge corrections, 17 runs: 2 to 3 s each on 4 vCPUs (AMD EPYC), summing to 46 s.", "Its runs, timed or not, include those on the perfect crystal, and the semilocal search for the defect's structures."]}}